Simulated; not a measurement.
{"formula": "Ti2GeSi3", "space_group": "C222_1", "property": "plasma frequency and Fermi velocity", "method": {"name": "r²SCAN", "program": "The DFT code and BoltzTraP2 26.3.1", "known_error": "In our tests on 28 metals, its plasma frequencies missed the measured ones by 13% in the median and were mostly too high, most of all in the magnets Fe and FeSn, at 1.7 and 2.6 times the measured."}, "notes": ["BoltzTraP2 interpolated the bands from 3744 irreducible k-points. The sums over the Fermi surface are at 300 K, without spin–orbit coupling. The plasma frequency is Drude's, unscreened. All electrons are taken to have one mean free path λ, which isn't calculated. Correlations that make electrons heavier are left out."], "structure": {"cell": {"a": 4.843, "b": 8.335, "c": 8.581}, "sites": [["Ti", "4a", 0.2472, 0, 0], ["Ti", "4b", 0, 0.751, 0.25], ["Ge", "4b", 0, 0.4146, 0.25], ["Si", "4b", 0, 0.0873, 0.25], ["Si", "8c", 0.244, 0.1638, 0.4968]], "relaxed_in": "r²SCAN", "starting_structure": "an ordered model of a disordered alloy, made by putting other elements into a structure from the Materials Project or the Crystallography Open Database and relaxing it with the learned potential PET-OMat"}, "values": {"plasma_frequency_eV": 5.12, "rms_fermi_velocity_1e5_m_per_s": 6.33, "resistivity_times_mean_free_path_1e-16_ohm_m2": 12.9, "lowest_plasma_frequency_eV": 4.96, "highest_plasma_frequency_eV": 5.33, "resistivity_times_mean_free_path_along_best_axis_1e-16_ohm_m2": 11.1, "resistivity_times_mean_free_path_along_worst_axis_1e-16_ohm_m2": 14.8}, "ground_state": {"method": "r²SCAN", "program": "dft", "energy_above_hull_meV_per_atom": 65, "magnetic_order": "none"}, "notes_on_the_results": {"notes": ["The plasma frequency is 5.33 eV along a, 5.08 along b and 4.96 along c, with a root mean square of 5.12.", "The resistivity times λ is 11.1 × 10⁻¹⁶ Ω m² along a, 13.4 along b and 14.8 along c, with a harmonic mean of 12.9."]}, "run_times": {"this_property": ["r²SCAN single point with band energies, 10 runs (12 atoms, 256 k-points): from 7 s (bands at 93 k-points) to 98 s (bands at 1,405 k-points) on 16 vCPUs, summing to 6.7 min.", "BoltzTraP2, band interpolation and Boltzmann transport, 4 runs (12 atoms, 6 bands): from 9 s (93 irreducible k-points) to 21 s (1,405 irreducible k-points) on 4 vCPUs (AMD EPYC), summing to 55 s.", "BoltzTraP2, band interpolation and Boltzmann transport (12 atoms, 6 bands, 3,744 irreducible k-points): 53 s on 32 vCPUs (AMD EPYC).", "Together these used 2.3 vCPU-hours."]}}